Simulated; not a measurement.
{"formula": "Ca2ScNbO6", "space_group": "P2_1/c", "property": "dielectric response", "method": {"name": "r²SCAN perturbation theory, at 0 K", "program": "dft", "known_error": "In our tests against measurements, in r²SCAN, electronic permittivities under 5, in transition metals' compounds, were typically 10% off (4 crystals), and static ones from 20 to 40 were 16% off (20, mostly measured at room temperature)."}, "notes": ["The indices and the reflectance, at normal incidence, hold well below the gap and above the vibrations, and the polarisability is by Clausius and Mossotti's relation. A single permittivity is a mean over directions, and the single index and the reflectance follow from the mean electronic permittivity. The principal indices are listed lowest first, and the birefringence is their spread.", "Tensors have x along a and y in the plane of a and b, and a Born tensor is that of the atom at its site's listed position, with a row for each direction of the field. An element's sites are numbered in the structure's order.", "The listed frequencies are harmonic, at Γ and transverse, with each degenerate set given once. Stability away from Γ wasn't calculated.", "The remaining notes are on the crystal's structure and ground state.", "In a wide-gap oxide of Ti, V, Nb, Ta, Mo or W, the gap in r²SCAN is typically 0 to 15% below the measured edge of absorption, by our tests."], "caution": "Some of these results are doubtful; see the notes after them.", "values": {"static_permittivity": 36.1, "electronic_permittivity": 4.53, "ionic_permittivity": 31.5, "refractive_index": 2.13, "principal_refractive_indices": [2.116, 2.133, 2.138], "birefringence": 0.021, "reflectance_below_the_gap": 0.13, "electronic_polarisability_Å3_per_formula_unit": 15.7, "static_permittivity_tensor": [[33.0, 0, 0.2], [0, 32.7, 0], [0.2, 0, 42.5]], "electronic_permittivity_tensor": [[4.53, 0, -0.03], [0, 4.57, 0], [-0.03, 0, 4.5]], "born_charges_e": [{"site": "Ca", "mean": 2.41, "tensor": [[2.46, -0.12, -0.09], [-0.18, 2.41, 0.04], [0.05, 0.14, 2.36]]}, {"site": "Sc", "mean": 4.7, "tensor": [[4.62, -0.45, 0.64], [0.37, 4.8, 0.08], [-0.54, 0.25, 4.67]]}, {"site": "Nb", "mean": 6.92, "tensor": [[6.91, -0.44, -0.57], [0.18, 6.95, -0.1], [0.32, -0.19, 6.89]]}, {"site": "O1", "mean": -2.74, "tensor": [[-2.02, -0.01, -0.32], [-0.14, -1.76, 0.13], [-0.33, 0.15, -4.44]]}, {"site": "O2", "mean": -2.73, "tensor": [[-3.34, 1.28, 0.2], [1.31, -3.01, -0.1], [0.21, -0.05, -1.84]]}, {"site": "O3", "mean": -2.75, "tensor": [[-2.87, -1.29, 0.18], [-1.32, -3.51, 0.33], [0.19, 0.31, -1.86]]}], "infrared_active_frequencies_cm-1": [109, 122, 135, 143, 163, 167, 178, 196, 203, 223, 229, 229, 237, 257, 274, 276, 292, 295, 308, 332, 369, 370, 378, 383, 438, 438, 464, 498, 514, 522, 523, 537, 551], "permittivity_that_each_adds": [0.05, 3.72, 3.08, 0.71, 0.06, 0.89, 0.28, 2.85, 3.07, 0.31, 4.39, 0.93, 4.09, 1.07, 0.22, 0.06, 0.14, 2.09, 0.3, 0.12, 0.0, 0.62, 0.49, 0.31, 0.02, 0.02, 0.0, 0.08, 0.59, 0.01, 0.52, 0.45, 0.0], "other_optical_frequencies_cm-1": [147, 174, 181, 183, 196, 212, 224, 242, 260, 281, 324, 326, 367, 387, 442, 443, 449, 477, 541, 546, 552, 717, 777, 793], "highest_polar_longitudinal_frequency_cm-1": 751}, "structure": {"cell": {"a": 5.485, "b": 5.658, "c": 9.581, "beta": 124.96}, "sites": [["Ca", "4e", 0.2615, 0.0516, 0.7486], ["Sc", "2a", 0, 0, 0], ["Nb", "2d", 0.5, 0, 0.5], ["O", "4e", 0.1591, 0.0339, 0.2571], ["O", "4e", 0.2576, 0.6962, 0.0495], ["O", "4e", 0.3604, 0.2104, 0.0539]], "relaxed_in": "r²SCAN", "starting_structure": "a calculated one from the Materials Project"}, "ground_state": {"method": "r²SCAN", "program": "dft", "energy_above_hull_meV_per_atom": 0, "magnetic_order": "none"}, "notes_on_the_results": {"notes": ["The k-mesh may be coarse for the vibrations. It wasn't refined further, since a small error in their forces would change the static permittivity by under 4%.", "Of the 31.5 that the ions add to the mean permittivity, 4.39 comes from the vibration at 229 cm⁻¹ (kinetic energy 37% Sc, 28% O and 26% Nb), 4.09 from that at 237 cm⁻¹ (33% Sc, 32% O and 29% Nb) and 3.72 from that at 122 cm⁻¹ (44% O, 35% Nb and 14% Ca). The polar vibrations' mean frequency, weighted by what each adds and taken over inverse squares, is 188 cm⁻¹.", "The lowest optical vibration's kinetic energy is 44% Nb, 28% O and 22% Ca, and the highest one's 100% O.", "The structure's symmetry forbids piezoelectricity."]}, "run_times": {"this_property": ["r²SCAN DFPT Γ-point phonons, permittivity and Born charges with their ground state (20 atoms, 36 k-points, further k-points of its own for the field's response): 45 s on 16 vCPUs (Intel Xeon)."]}}